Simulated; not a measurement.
{"title": "Sb dissolved in Al", "series": ["Guests in Al, on the host's site", "Sb in elemental metals, on the host's site"], "method": "Plane-wave PAW DFT in our DFT code, in a neutral periodic cell of the ideal crystal, of fixed size, at 0 K, with no zero-point energy or spin–orbit coupling. The learned potential PET-MAD-S 1.6 proposed starting structures, and gives none of the values. r²SCAN relaxed them with quicker settings: a 2×2×2 k-mesh, a smearing of 0.2 eV, coarser grids, larger cores for a host's late metals, and plane waves that fade out around 390 eV. r²SCAN's energies are single points at those structures, on a 9×9×9 mesh (interpolated from a coarser one) with that cutoff at 390 eV and a search for lower electronic and magnetic states, and are extrapolated from a smearing of 0.1 eV to none. PBEsol, RPBE and optB86b-vdW gave single points on the coarse mesh, with spin only where r²SCAN has moments and with those structures stretched to each one's own lattice, and take r²SCAN's correction for the mesh.", "definitions": "A solution energy is that of putting one guest atom in the crystal, and is positive where that costs energy. The guest comes from rhombohedral Sb. A removed host atom joins the host. A relaxation volume is by how much the defect would swell a free crystal, from the cell's pressure. The strain energy is roughly what that swelling would take off the solution energy, and hasn't been taken off. A route's highest saddle includes the making of any vacancy, and so is its activation energy in equilibrium, along its easiest direction. Routes and sites that aren't listed aren't compared, and may be lower.", "known_errors": "These solution energies haven't been checked against measurements. In metals, solutes' activation energies by vacancies were on average 6% off the measured ones, and their differences 74%. That misses our mark for the differences. In tests, a final mesh 1.6 times as dense moved 9 solution energies by 0.03 eV on average (0.9% of their size, and 0.06 eV at most). Cells of twice the size moved 15 solution energies by 0.05 eV on average (1.4% of their size, and 0.19 eV at most). VASP in our DFT code's place moved 9 solution energies by 0.01 eV on average (0.3% of their size, and 0.03 eV at most).", "host": {"name": "Al", "structure": "face-centred cubic", "space_group": "Fm-3m (225)", "r²SCAN lattice constants, Å": [3.995, 3.995, 3.995], "r²SCAN bulk modulus, GPa": 91, "supercell": "108 sites, at least 11.98 Å from their images"}, "sites": {"on the Al site": {"solution energy, eV": {"r²SCAN": 1.35, "PBEsol": 1.0, "RPBE": 1.16, "optB86b-vdW": 1.14}, "agreement": "r²SCAN, PBEsol, RPBE and optB86b-vdW put it from 1.00 to 1.35 eV, a spread of 26% of r²SCAN's value.", "in r²SCAN": {"guest's nearest atoms' distances, Å": {"Al": [2.92, 2.92, 2.92, 2.92, 2.92, 2.92, 2.92, 2.92, 2.92, 2.92, 2.92, 2.92]}, "guest's moment, μB": 0.0, "relaxation volume, Å³": 12.4, "those distances in the perfect crystal, Å": {"Al": [2.82, 2.82, 2.82, 2.82, 2.82, 2.82, 2.82, 2.82, 2.82, 2.82, 2.82, 2.82]}, "guest's distance from the site, Å": 0.0, "largest move of a host atom, Å": 0.09, "strain energy of the fixed cell, eV": 0.03, "atoms around the guest (x y z from it, Å)": "Al 0.00 -2.06 2.06; Al 2.06 -2.06 0.00; Al -2.06 0.00 2.06; Al -2.06 -2.06 0.00; Al 2.06 0.00 2.06; Al 0.00 -2.06 -2.06; Al 2.06 0.00 -2.06; Al 0.00 2.06 2.06; Al -2.06 0.00 -2.06; Al 2.06 2.06 0.00; Al -2.06 2.06 0.00; Al 0.00 2.06 -2.06"}}}, "compared": {"each route's highest saddle over the guest on its lowest site, eV": {"by vacancies": {"r²SCAN": 1.17, "PBEsol": 1.03, "RPBE": 0.85, "optB86b-vdW": 0.77}}}, "run_times": ["r²SCAN relaxation of the perfect supercell, in our DFT code (108 atoms): 19 s on 16 vCPUs (AMD EPYC).", "r²SCAN single points at the full cutoff, on the fine mesh with a search for lower electronic states, and on the coarse mesh, in our DFT code, 2 runs (108 atoms): 17 to 18 s each on one H100.", "single points in PBEsol, RPBE, optB86b-vdW, in our DFT code, 2 runs (108 atoms): 7 to 14 s each on one H100.", "relaxations of a reference crystal or molecule in each functional, in our DFT code, 4 runs (1 to 6 atoms): 5 to 56 s each on 8 vCPUs (AMD EPYC, Intel Xeon).", "a search for single sites' forms with the learned potential PET-MAD-S 1.6, which only proposes structures (108 atoms): 57 s on 4 vCPUs (Intel Xeon).", "r²SCAN relaxations of one site, in our DFT code (108 atoms): 29 s on 8 vCPUs (AMD EPYC 9755)."]}